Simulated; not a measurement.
{"formula": "Nd4S3Br6", "space_group": "C2/c", "property": "lattice thermal conductivity", "of": {"temperature_K": 300}, "method": {"name": "the phonons' Boltzmann equation with three-phonon, four-phonon and isotope scattering, and wave-like tunnelling between branches, on forces from r²SCAN+rVV10", "program": "Our DFT code, phono3py 4.13 and FourPhonon 1.3, with our own scripts for the force constants", "known_error": "In our test of r²SCAN near 300 K on 7 crystals with such strongly damped phonons, it was typically a factor of 1.4 from the measured value, and mostly too low."}, "notes": ["The conductivity is a mean over directions, for the perfect lattice as it is at 0 K, whether or not that survives to this temperature.", "The force constants were fitted to the forces in 70 randomly displaced supercells, with Born charges found by perturbation theory in our DFT code with r²SCAN.", "The strongest bonds set the cubic forces' share, which says little of a loosely held atom.", "The carriers' medians are weighted by the heat that each mode carries, and that of the free path needn't be the product of the other two. These medians follow whichever modes still carry the heat, so more scattering can raise them.", "Branches are counted from the lowest at each wavevector.", "The phonons' mesh has 210 wavevectors, and a listed mode's share of the heat is that of all its equivalent wavevectors together. The modes nearest Γ also stand for the longer waves that the mesh misses, so their shares, and those of the lowest frequencies, depend on the mesh. The four-phonon rates are sampled at random, so the lifetime and share of a mode that is scattered mostly that way can be far off.", "Tunnelling between branches is in the conductivity, and is left out of the shares of the heat and of the medians.", "The 4f levels of Nd, which scatter phonons and hold heat in a real crystal, are left out.", "An element's sites are numbered in the order in which the structure lists them.", "Wavevectors q are in the reciprocal axes of the conventional cell.", "Our tests of these vibrations against measurement had no crystal with a partly filled 4f shell in the core.", "The remaining notes are on the crystal's structure and ground state.", "Nd is calculated as trivalent, with its 4f electrons held in the core, so their moment and levels are left out. Its PAW file is pslibrary's, regenerated with an added f projector that was set by agreement with VASP.", "The gap in r²SCAN+rVV10 is usually too narrow, but the 4f levels that are left out, above all Pr's and Tb's, can really lie inside a wide gap, and make the real one narrower still."], "caution": "Some of these results are doubtful; see the notes after them.", "structure": {"cell": {"a": 29.376, "b": 6.849, "c": 7.172, "beta": 94.68}, "sites": [["Nd", "8f", 0.057, 0.1917, 0.4836], ["Nd", "8f", 0.1714, 0.1939, 0.0946], ["S", "4e", 0, 0.9452, 0.25], ["S", "8f", 0.1166, 0.0545, 0.7901], ["Br", "8f", 0.0517, 0.3908, 0.1081], ["Br", "8f", 0.156, 0.4045, 0.4469], ["Br", "8f", 0.2355, 0.0855, 0.8118]], "relaxed_in": "r²SCAN+rVV10", "starting_structure": "a measured one from the Crystallography Open Database"}, "values": {"conductivity_W_per_m_K": 0.62, "conductivity_by_axis_W_per_m_K": {"a": 0.52, "b": 0.52, "c": 0.82}, "isotopically_pure_conductivity_W_per_m_K": 0.62, "conductivity_in_100_nm_grains_W_per_m_K": 0.59, "conductivity_by_axis_within_one_100_nm_grain_W_per_m_K": {"a": 0.48, "b": 0.5, "c": 0.79}, "frequency_below_which_heat_is_carried_in_100_nm_grains_cm-1": {"50%": 60, "90%": 236}, "percent_of_heat_by_the_lowest_three_branches_in_100_nm_grains": 25, "lattice_thermal_diffusivity_mm2_per_s": 0.43, "isochoric_heat_capacity_MJ_per_m3_K": 1.43, "heat_carriers": {"median_free_path_nm": 1.8, "median_speed_km_per_s": 1.2, "median_lifetime_ps": 1.9, "percent_of_heat_capacity_that_carries_half_the_heat": 4.9}, "frequency_below_which_heat_is_carried_cm-1": {"50%": 54, "90%": 229}, "percent_of_heat_by_frequency_cm-1": {"0 to 50": 47, "50 to 100": 22, "100 to 150": 15, "150 to 200": 4, "200 to 250": 5, "250 to 300": 6, "over 300": 1}, "percent_of_heat_by_branch": {"1": 5, "2": 15, "3": 8, "4": 7, "5": 3, "6": 2, "7 to 78": 60}, "modes_that_carry_the_most_heat": [{"branch": 2, "at": "q = (1/3, 0, 0)", "equivalent_wavevectors": 2, "frequency_cm-1": 8, "speed_km_per_s": 2.2, "lifetime_ps": 77, "percent_of_heat": 4.4}, {"branch": 4, "at": "q = (0, 1/7, 0)", "equivalent_wavevectors": 2, "frequency_cm-1": 25, "speed_km_per_s": 3.5, "lifetime_ps": 7.1, "percent_of_heat": 2.5}, {"branch": 3, "at": "q = (1/3, 0, 0)", "equivalent_wavevectors": 2, "frequency_cm-1": 14, "speed_km_per_s": 3.5, "lifetime_ps": 17, "percent_of_heat": 2.5}, {"branch": 7, "at": "q = (1/3, 1/7, −1/5)", "equivalent_wavevectors": 4, "frequency_cm-1": 47, "speed_km_per_s": 3.0, "lifetime_ps": 5.1, "percent_of_heat": 2.4}, {"branch": 2, "at": "q = (0, 0, 1/5)", "equivalent_wavevectors": 2, "frequency_cm-1": 22, "speed_km_per_s": 2.3, "lifetime_ps": 8.6, "percent_of_heat": 1.8}, {"branch": 2, "at": "q = (2/3, 0, 0)", "equivalent_wavevectors": 2, "frequency_cm-1": 16, "speed_km_per_s": 2.0, "lifetime_ps": 26, "percent_of_heat": 1.5}, {"branch": 7, "at": "q = (1/3, 0, −1/5)", "equivalent_wavevectors": 2, "frequency_cm-1": 41, "speed_km_per_s": 2.9, "lifetime_ps": 4.8, "percent_of_heat": 1.4}, {"branch": 2, "at": "q = (1/3, 0, 1/5)", "equivalent_wavevectors": 2, "frequency_cm-1": 24, "speed_km_per_s": 2.2, "lifetime_ps": 6.6, "percent_of_heat": 1.0}], "heat_capacity_weighted_anharmonic_linewidth_percent_of_frequency": 4.6, "cubic_forces_at_classical_thermal_displacements_percent_of_harmonic": 18, "four_phonon_percent_of_heat_carrying_phonons_scattering": 21, "tunnelling_percent_of_conductivity": 43}, "ground_state": {"method": "r²SCAN+rVV10", "program": "our DFT code", "energy_above_hull_meV_per_atom": 1, "magnetic_order_without_4f_moments": "none"}, "notes_on_the_results": {"notes": ["The conductivity would be 28% higher without four-phonon scattering, and 1% lower in the relaxation-time approximation.", "Our own correction for the longest sound waves, which phono3py's mesh samples poorly, gives 3% of the conductivity.", "The grains' walls are taken to scatter every phonon. The conductivity in grains includes 0.27 W/(m K) of tunnelling, which was calculated again with the walls' scattering added to the modes' widths. The values by axis within one grain include tunnelling.", "Tunnelling isn't calculated again for the mean values without four-phonon scattering and with one isotope of each element, but is held at 0.27 W/(m K).", "By the fitted force constants, the lowest optical mode at Γ is 23 cm⁻¹, with 77% of its kinetic energy on Br (55% on Br1 and 16% on Br2) and 22% on Nd (18% on Nd2); and the lowest mode of the waves that double the cell, at the zone-boundary point q = (1, 0, 0), is 9 cm⁻¹, moving the atoms mostly along b, with 52% of its kinetic energy on Br (30% on Br3 and 16% on Br2) and 45% on Nd (36% on Nd2). Under 40 cm⁻¹ the fit can be off by tens of cm⁻¹, and can hide a weak instability. A mode can be low because its atoms are heavy, so these shares needn't show which atom is held most loosely.", "At 300 K its phonons are strongly damped. Heat then also shifts their frequencies, which is left out, and can change the value by a third or more.", "In its harmonic spectrum, by frozen waves, a mode at Γ or on the zone's boundary is too soft, beside the calculation's noise, to be sure of its frequency or that it's real."]}, "run_times": {"this_property": ["Drawing of randomly displaced supercells: 3 s on 4 vCPUs (AMD EPYC).", "Our DFT code, r²SCAN+rVV10 single point, 74 runs: from 11 s (78 atoms, 2 k-points) to 69 s (130 atoms, 6 k-points) on 16 vCPUs (AMD EPYC), summing to 30 min.", "Our DFT code, r²SCAN DFPT permittivity and Born charges with their ground state (26 atoms, 20 k-points, 96-point k-mesh for the field's response in a reduced basis): 7.2 min on 16 vCPUs (AMD EPYC).", "phono3py and FourPhonon, phonon Boltzmann transport with three-phonon scattering and randomly sampled four-phonon processes, after a fit of force constants to given forces (26 atoms, 210 three-phonon q-points): 8.2 min on 16 vCPUs (AMD EPYC).", "Together these used 12 vCPU-hours."]}}